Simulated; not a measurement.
{"formula": "Mg5Nb3N8", "space_group": "R-3m", "property": "Bader charges", "method": {"name": "r²SCAN, with Bader's analysis of the density", "program": "our DFT code", "known_error": "In our tests on over 100 crystals, our DFT code's and VASP's mean charges of an element differed by 0.01 e in the median, and by about 0.3 e at most, in perchlorates, where our DFT code's match a calculation with all the electrons."}, "notes": ["Sites are numbered by element in the order of the structure's list, and are given only where an element's atoms differ by 0.05 e or more.", "A Bader charge is not an oxidation state: in a salt it's usually smaller, and in an alloy it also counts how the atoms share the space.", "Our own script averages the atoms' charges, and gives any maximum of the density on a bond between two like atoms of a non-metal or metalloid to those atoms.", "Electrons between the atoms, as in an electride, count as an atom's unless the density has a maximum there."], "values": {"mean_charges_e": {"Mg": 1.72, "Nb": 2.33, "N": -1.95}, "charges_of_unlike_sites_e": {"N1": -1.91, "N2": -1.97}, "mean_basin_volumes_Å3": {"Mg": 4.6, "Nb": 9.8, "N": 14.2}}, "structure": {"cell": {"a": 6.163, "c": 15.16}, "sites": [["Mg", "3a", 0, 0, 0], ["Mg", "3b", 0, 0, 0.5], ["Mg", "9d", 0.5, 0, 0.5], ["Nb", "9e", 0.5, 0, 0], ["N", "6c", 0, 0, 0.2531], ["N", "18h", 0.1616, 0.8384, 0.5882]], "relaxed_in": "r²SCAN", "starting_structure": "a calculated one from the Alexandria database"}, "ground_state": {"method": "r²SCAN", "program": "our DFT code", "energy_above_hull_meV_per_atom": 43, "magnetic_order": "none"}, "run_times": {"this_property": ["Our DFT code, r²SCAN single point with Bader charges (16 atoms, 8×8×8 k-mesh): 27 s on 4 vCPUs (AMD EPYC)."]}}